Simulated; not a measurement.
{"formula": "Co2TiGa", "space_group": "Fm-3m", "property": "surface energy and work function", "of": {"face": "(1 0 0)", "terminations": ["2 Co, with TiGa at 1.42 Å beneath it as cut", "TiGa, with 2 Co at 1.42 Å beneath it as cut"]}, "method": {"name": "r²SCAN on a slab", "program": "dft", "known_error": "In our r²SCAN tests on four faces of Fe and Ni, work functions were 0.25 to 1.0 eV too low, and Fe's mean surface energy matched measurement; other magnets' are untested."}, "notes": ["The slab was started in the crystal's magnetic order, and no other was tried at the face.", "The surface stress is rough: in our test on one face of a metal, it went from 0.8 to 1.9 N/m with the mesh and the thickness.", "The moments are sizes, for each element's outermost atoms, however deep those lie. Each is within a sphere whose radius is about 0.4 of its atom's shortest bond, so a change in that bond at the face changes the value by that alone.", "The cut breaks 23.1 Co–Ga (2.52 Å), 23.1 Co–Ti (2.52 Å), 11.5 Co–Co (2.84 Å) and 11.5 Ti–Ga (2.84 Å) bonds per nm², for the two new faces together.", "The slab's two sides differ, so its energy and stress are their means, and any pair of numbers is in the order of the terminations.", "The slab is bare and stoichiometric. A learned potential (PET-OMat) chose its cut and starting positions, from which r²SCAN relaxed it, with its middle held. A reconstruction may have been missed, and no other thickness was tried.", "The remaining notes are on the crystal's structure and ground state.", "r²SCAN can give a metal moments that are too large, or that the real one lacks, and can choose the wrong order."], "caution": "The crystal's structure or ground state is in some doubt; see the notes after the results.", "values": {"mean_surface_energy_J_per_m2": 2.74, "work_function_eV": [4.34, 3.76], "mean_tensile_surface_stress_averaged_over_directions_N_per_m": 3.6, "outer_atoms_move_out_from_slab_middle_A": [{"Co": -0.02}, {"Ti": 0.0, "Ga": 0.02}], "moment_within_spheres_of_topmost_atoms_μB": [{"Co": 1.59}, {"Co": 1.37}], "their_moment_within_spheres_in_the_crystal_μB": [{"Co": 1.17}, {"Co": 1.17}]}, "structure": {"cell": {"a": 5.817}, "sites": [["Co", "8c", 0.25, 0.25, 0.25], ["Ti", "4a", 0, 0, 0], ["Ga", "4b", 0.5, 0.5, 0.5]], "relaxed_in": "r²SCAN", "starting_structure": "a measured one from the Crystallography Open Database", "slab": {"atoms": 16, "thickness_A": 11.3, "surface_cell": {"a": 4.16, "b": 4.16, "gamma": 90.0}}}, "ground_state": {"method": "r²SCAN", "program": "dft", "energy_above_hull_meV_per_atom": 0, "magnetic_order": "antiferromagnetic"}, "notes_on_the_results": {"notes": ["Another cut of this face gives 2.83 J/m².", "The remaining notes are on the crystal's structure and ground state.", "In its magnetic order, a distortion strains the crystal by up to 2.5%, which is averaged out in the structure that is given."]}, "run_times": {"this_property": ["The learned potential PET-OMat, first guess at the structure, which DFT may not use (8 atoms): 6 s on 4 vCPUs (Intel Xeon).", "The learned potential PET-OMat, screening and relaxations of candidate slabs, 3 runs (at most 96 atoms): from 29 s (1 face) to 1.8 min (7 faces) on 16 vCPUs, summing to 3.1 min.", "r²SCAN relaxation in a fixed cell, 6 runs (spin-polarised, cell with vacuum): from 25 s (16 atoms, 81 k-points, 5 steps) to 4.5 min (64 atoms, 27 k-points, 6 steps) on 16 vCPUs, summing to 14 min.", "r²SCAN single point, 10 runs (spin-polarised): from 23 s (16 atoms, 1,200 k-points) to 5.9 min (32 atoms, 104 k-points, cell with vacuum) on 16 vCPUs, summing to 17 min.", "r²SCAN single point (8 atoms, 2,080 k-points, spin-polarised): 1.8 min on 4 vCPUs (Intel Xeon 6975P-C).", "Together these used 9.3 vCPU-hours.", "These runs were for 6 cuts of its faces together."]}}